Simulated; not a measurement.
{"material": "amorphous ScSmO₃ on GaN", "family": "amorphous insulators on GaN and silicon carbide", "design": {"channel": "GaN", "host": "Sc", "guest": "Sm", "share": 0.5, "nitrogen": 0}, "what": "one periodic stack of amorphous ScSmO₃ and GaN(0001), with two interfaces", "formula": "Ga120Sc21Sm21H18N120O72", "method": "Quenched from the melt with the learned potential PET-MAD, and partly relaxed in r²SCAN (our DFT code) with the channel's inner planes held. The barriers use this stack's line-up, HSE06 edges for the channel, and dielectric-dependent PBE0 edges for the vibrating glass. The channel is two mirrored halves, whose backs are capped with hydrogen and face each other across a gap.", "check_against_measurements": {"summary": "Barriers for holes were compared with 18 photoemission values from three groups, mostly of simple oxides on GaN. A change of insulator within one group's values was 0.63 eV off, against 1.03 eV for predicting no change, but among the metal oxides alone it was hardly better than predicting no change. Barriers for electrons failed the same check (1.6 eV off, no better than no change), and oxynitrides, the interface's own dipole and the other properties are unchecked.", "properties": {"barrier for holes": {"bar": "missed, with an error in a change of 0.63 eV, where 0.5 was allowed and predicting no change gives 1.03", "least_change_taken_as_resolved": "0.65 eV"}}, "failed": {"barrier for electrons": "an error in a change of 1.63 eV, against a bar of 0.50 and 1.60 for predicting no change"}}, "known_limit": "Against 12 measured cases on GaN and SiC, ten of this method's conduction edges were within about 0.8 eV, as often high as low. MgO's was about 3 eV too low, and that of an oxide of Al and Ti 1.5 eV too high. So a change in the barrier for electrons between insulators was no better than predicting none. Where our DFT code holds a lanthanide's 4f shell in the core, it uses pslibrary's PAW files with an added f projector. That projector was set by agreement with VASP, so a repeat in VASP isn't wholly independent.", "caveats": ["The learned potential treated Sm as Y. DFT has Sm with its 4f shell in the core, so the edges leave out any 4f levels.", "By our own rule, a cell is partly crystallised if its cations' strongest Bragg peak is over half a perfect crystal's. Glassy ones have 0.15 to 0.4 of it, and some lie between.", "The hybrid's gaps of these glasses can miss those of real films by about 2 eV either way. Silica's is 9.9 eV against a measured 8.9 (Afanas'ev and Stesmans, 2000), and MgO's barriers on GaN are 2.3 eV for holes and 0.1 for electrons, against a measured 1.2 and 2.8 (Supardan and colleagues, 2019)."], "quench_ps": 13.8, "partly_crystallised": false, "strongest_bragg_peak_of_the_cations": 0.292, "barriers_ev": {"electrons": 1.276, "holes": 1.154}, "r2scan_gap_at_one_k_point_ev": 2.422, "largest_force_left_ev_angstrom": 0.101, "structure_from_learned_potential": {"lattice_angstrom": [[9.567, 5.524, 0.0], [-9.567, 5.524, 0.0], [0.0, 0.0, 45.556]], "sites_fractional": [["Ga", 0.0081, 0.5023, 0.6177], ["Ga", 0.1704, 0.8339, 0.6156], ["Ga", 0.0096, 0.0051, 0.617], ["Ga", 0.1723, 0.3374, 0.6174], ["Ga", 0.339, 0.6743, 0.6144], ["Ga", 0.3365, 0.1672, 0.6153], ["Ga", 0.5018, 0.4984, 0.6136], ["Ga", 0.674, 0.8369, 0.6135], ["Ga", 0.5024, 0.005, 0.615], ["Ga", 0.6758, 0.3354, 0.6162], ["Ga", 0.8346, 0.6707, 0.6167], ["Ga", 0.8394, 0.1674, 0.6178], ["N", 0.1687, 0.6671, 0.6013], ["N", 0.3345, 0.0009, 0.601], ["N", 0.1726, 0.1722, 0.6019], ["N", 0.3367, 0.5037, 0.6018], ["N", 0.5077, 0.8397, 0.601], ["N", 0.5067, 0.3321, 0.6016], ["N", 0.6689, 0.6673, 0.6011], ["N", 0.8418, 0.0044, 0.602], ["N", 0.6742, 0.1691, 0.6023], ["N", 0.8403, 0.5048, 0.6032], ["N", 0.0025, 0.8355, 0.6024], ["N", 0.004, 0.3344, 0.603], ["Ga", 0.1662, 0.6663, 0.5588], ["Ga", 0.3332, 0.9999, 0.5586], ["Ga", 0.1672, 0.1675, 0.5592], ["Ga", 0.333, 0.5, 0.5589], ["Ga", 0.5008, 0.8342, 0.5584], ["Ga", 0.501, 0.3324, 0.5587], ["Ga", 0.6674, 0.6667, 0.5584], ["Ga", 0.8352, 0.0016, 0.5591], ["Ga", 0.6681, 0.167, 0.5592], ["Ga", 0.8347, 0.5009, 0.5597], ["Ga", 0.0002, 0.8338, 0.5594], ["Ga", 0.0005, 0.3335, 0.5598], ["N", 0.0, 0.5, 0.5448], ["N", 0.1667, 0.8333, 0.5448], ["N", 0.0, 0.0, 0.5448], ["N", 0.1667, 0.3333, 0.5448], ["N", 0.3333, 0.6667, 0.5448], ["N", 0.3333, 0.1667, 0.5448], ["N", 0.5, 0.5, 0.5448], ["N", 0.6667, 0.8333, 0.5448], ["N", 0.5, 0.0, 0.5448], ["N", 0.6667, 0.3333, 0.5448], ["N", 0.8333, 0.6667, 0.5448], ["N", 0.8333, 0.1667, 0.5448], ["Ga", 0.0, 0.5, 0.5019], ["Ga", 0.1667, 0.8333, 0.5019], ["Ga", 0.0, 0.0, 0.5019], ["Ga", 0.1667, 0.3333, 0.5019], ["Ga", 0.3333, 0.6667, 0.5019], ["Ga", 0.3333, 0.1667, 0.5019], ["Ga", 0.5, 0.5, 0.5019], ["Ga", 0.6667, 0.8333, 0.5019], ["Ga", 0.5, 0.0, 0.5019], ["Ga", 0.6667, 0.3333, 0.5019], ["Ga", 0.8333, 0.6667, 0.5019], ["Ga", 0.8333, 0.1667, 0.5019], ["N", 0.1667, 0.6667, 0.4878], ["N", 0.3333, 1.0, 0.4878], ["N", 0.1667, 0.1667, 0.4878], ["N", 0.3333, 0.5, 0.4878], ["N", 0.5, 0.8333, 0.4878], ["N", 0.5, 0.3333, 0.4878], ["N", 0.6667, 0.6667, 0.4878], ["N", 0.8333, 1.0, 0.4878], ["N", 0.6667, 0.1667, 0.4878], ["N", 0.8333, 0.5, 0.4878], ["N", 0.0, 0.8333, 0.4878], ["N", 1.0, 0.3333, 0.4878], ["Ga", 0.1667, 0.6667, 0.4449], ["Ga", 0.3333, 1.0, 0.4449], ["Ga", 0.1667, 0.1667, 0.4449], ["Ga", 0.3333, 0.5, 0.4449], ["Ga", 0.5, 0.8333, 0.4449], ["Ga", 0.5, 0.3333, 0.4449], ["Ga", 0.6667, 0.6667, 0.4449], ["Ga", 0.8333, 1.0, 0.4449], ["Ga", 0.6667, 0.1667, 0.4449], ["Ga", 0.8333, 0.5, 0.4449], ["Ga", 0.0, 0.8333, 0.4449], ["Ga", 1.0, 0.3333, 0.4449], ["N", 0.0, 0.5, 0.4308], ["N", 0.1667, 0.8333, 0.4308], ["N", 0.0, 0.0, 0.4308], ["N", 0.1667, 0.3333, 0.4308], ["N", 0.3333, 0.6667, 0.4308], ["N", 0.3333, 0.1667, 0.4308], ["N", 0.5, 0.5, 0.4308], ["N", 0.6667, 0.8333, 0.4308], ["N", 0.5, 0.0, 0.4308], ["N", 0.6667, 0.3333, 0.4308], ["N", 0.8333, 0.6667, 0.4308], ["N", 0.8333, 0.1667, 0.4308], ["Ga", 0.0, 0.5, 0.3879], ["Ga", 0.1667, 0.8333, 0.3879], ["Ga", 0.0, 0.0, 0.3879], ["Ga", 0.1667, 0.3333, 0.3879], ["Ga", 0.3333, 0.6667, 0.3879], ["Ga", 0.3333, 0.1667, 0.3879], ["Ga", 0.5, 0.5, 0.3879], ["Ga", 0.6667, 0.8333, 0.3879], ["Ga", 0.5, 0.0, 0.3879], ["Ga", 0.6667, 0.3333, 0.3879], ["Ga", 0.8333, 0.6667, 0.3879], ["Ga", 0.8333, 0.1667, 0.3879], ["N", 0.1667, 0.6667, 0.3738], ["N", 0.3333, 1.0, 0.3738], ["N", 0.1667, 0.1667, 0.3738], ["N", 0.3333, 0.5, 0.3738], ["N", 0.5, 0.8333, 0.3738], ["N", 0.5, 0.3333, 0.3738], ["N", 0.6667, 0.6667, 0.3738], ["N", 0.8333, 1.0, 0.3738], ["N", 0.6667, 0.1667, 0.3738], ["N", 0.8333, 0.5, 0.3738], ["N", 0.0, 0.8333, 0.3738], ["N", 1.0, 0.3333, 0.3738], ["H", 0.3333, 1.0, 0.3514], ["H", 0.1667, 0.1667, 0.3514], ["H", 0.3333, 0.5, 0.3514], ["H", 0.5, 0.8333, 0.3514], ["H", 0.6667, 0.6667, 0.3514], ["H", 0.6667, 0.1667, 0.3514], ["H", 0.8333, 0.5, 0.3514], ["H", 0.0, 0.8333, 0.3514], ["H", 1.0, 0.3333, 0.3514], ["Ga", 0.9977, 0.4966, 0.0001], ["Ga", 0.1631, 0.8307, 0.9996], ["Ga", 0.0034, 0.0021, 0.9974], ["Ga", 0.1653, 0.333, 0.0008], ["Ga", 0.3294, 0.664, 0.9971], ["Ga", 0.332, 0.1613, 0.0011], ["Ga", 0.4943, 0.4928, 0.9988], ["Ga", 0.662, 0.8257, 0.999], ["Ga", 0.4965, 0.9963, 0.0021], ["Ga", 0.6648, 0.3307, 0.0079], ["Ga", 0.8313, 0.6683, 0.9971], ["Ga", 0.8287, 0.1591, 0.0021], ["N", 0.1647, 0.6644, 0.0132], ["N", 0.3287, 0.9942, 0.0151], ["N", 0.1673, 0.1665, 0.0143], ["N", 0.3317, 0.501, 0.0137], ["N", 0.4958, 0.8278, 0.0138], ["N", 0.4976, 0.33, 0.0149], ["N", 0.6626, 0.6596, 0.0131], ["N", 0.8318, 0.9922, 0.0135], ["N", 0.6637, 0.1636, 0.0159], ["N", 0.8318, 0.5008, 0.0133], ["N", 0.9984, 0.8324, 0.0133], ["N", 0.9955, 0.3298, 0.0146], ["Ga", 0.1678, 0.6672, 0.0564], ["Ga", 0.3322, 0.9988, 0.0574], ["Ga", 0.1659, 0.1661, 0.0568], ["Ga", 0.3333, 0.501, 0.0564], ["Ga", 0.4992, 0.8313, 0.0566], ["Ga", 0.4979, 0.3334, 0.058], ["Ga", 0.6666, 0.6658, 0.056], ["Ga", 0.8336, 0.9978, 0.0565], ["Ga", 0.6664, 0.1649, 0.0586], ["Ga", 0.8354, 0.5029, 0.0573], ["Ga", 0.0, 0.8339, 0.0561], ["Ga", 0.0, 0.3332, 0.0572], ["N", 0.0, 0.5, 0.0711], ["N", 0.1667, 0.8333, 0.0711], ["N", 0.0, 0.0, 0.0711], ["N", 0.1667, 0.3333, 0.0711], ["N", 0.3333, 0.6667, 0.0711], ["N", 0.3333, 0.1667, 0.0711], ["N", 0.5, 0.5, 0.0711], ["N", 0.6667, 0.8333, 0.0711], ["N", 0.5, 0.0, 0.0711], ["N", 0.6667, 0.3333, 0.0711], ["N", 0.8333, 0.6667, 0.0711], ["N", 0.8333, 0.1667, 0.0711], ["Ga", 0.0, 0.5, 0.114], ["Ga", 0.1667, 0.8333, 0.114], ["Ga", 0.0, 0.0, 0.114], ["Ga", 0.1667, 0.3333, 0.114], ["Ga", 0.3333, 0.6667, 0.114], ["Ga", 0.3333, 0.1667, 0.114], ["Ga", 0.5, 0.5, 0.114], ["Ga", 0.6667, 0.8333, 0.114], ["Ga", 0.5, 0.0, 0.114], ["Ga", 0.6667, 0.3333, 0.114], ["Ga", 0.8333, 0.6667, 0.114], ["Ga", 0.8333, 0.1667, 0.114], ["N", 0.1667, 0.6667, 0.1281], ["N", 0.3333, 1.0, 0.1281], ["N", 0.1667, 0.1667, 0.1281], ["N", 0.3333, 0.5, 0.1281], ["N", 0.5, 0.8333, 0.1281], ["N", 0.5, 0.3333, 0.1281], ["N", 0.6667, 0.6667, 0.1281], ["N", 0.8333, 1.0, 0.1281], ["N", 0.6667, 0.1667, 0.1281], ["N", 0.8333, 0.5, 0.1281], ["N", 0.0, 0.8333, 0.1281], ["N", 1.0, 0.3333, 0.1281], ["Ga", 0.1667, 0.6667, 0.171], ["Ga", 0.3333, 1.0, 0.171], ["Ga", 0.1667, 0.1667, 0.171], ["Ga", 0.3333, 0.5, 0.171], ["Ga", 0.5, 0.8333, 0.171], ["Ga", 0.5, 0.3333, 0.171], ["Ga", 0.6667, 0.6667, 0.171], ["Ga", 0.8333, 1.0, 0.171], ["Ga", 0.6667, 0.1667, 0.171], ["Ga", 0.8333, 0.5, 0.171], ["Ga", 0.0, 0.8333, 0.171], ["Ga", 1.0, 0.3333, 0.171], ["N", 0.0, 0.5, 0.1851], ["N", 0.1667, 0.8333, 0.1851], ["N", 0.0, 0.0, 0.1851], ["N", 0.1667, 0.3333, 0.1851], ["N", 0.3333, 0.6667, 0.1851], ["N", 0.3333, 0.1667, 0.1851], ["N", 0.5, 0.5, 0.1851], ["N", 0.6667, 0.8333, 0.1851], ["N", 0.5, 0.0, 0.1851], ["N", 0.6667, 0.3333, 0.1851], ["N", 0.8333, 0.6667, 0.1851], ["N", 0.8333, 0.1667, 0.1851], ["Ga", 0.0, 0.5, 0.228], ["Ga", 0.1667, 0.8333, 0.228], ["Ga", 0.0, 0.0, 0.228], ["Ga", 0.1667, 0.3333, 0.228], ["Ga", 0.3333, 0.6667, 0.228], ["Ga", 0.3333, 0.1667, 0.228], ["Ga", 0.5, 0.5, 0.228], ["Ga", 0.6667, 0.8333, 0.228], ["Ga", 0.5, 0.0, 0.228], ["Ga", 0.6667, 0.3333, 0.228], ["Ga", 0.8333, 0.6667, 0.228], ["Ga", 0.8333, 0.1667, 0.228], ["N", 0.1667, 0.6667, 0.2421], ["N", 0.3333, 1.0, 0.2421], ["N", 0.1667, 0.1667, 0.2421], ["N", 0.3333, 0.5, 0.2421], ["N", 0.5, 0.8333, 0.2421], ["N", 0.5, 0.3333, 0.2421], ["N", 0.6667, 0.6667, 0.2421], ["N", 0.8333, 1.0, 0.2421], ["N", 0.6667, 0.1667, 0.2421], ["N", 0.8333, 0.5, 0.2421], ["N", 0.0, 0.8333, 0.2421], ["N", 1.0, 0.3333, 0.2421], ["H", 0.3333, 1.0, 0.2645], ["H", 0.1667, 0.1667, 0.2645], ["H", 0.3333, 0.5, 0.2645], ["H", 0.5, 0.8333, 0.2645], ["H", 0.6667, 0.6667, 0.2645], ["H", 0.6667, 0.1667, 0.2645], ["H", 0.8333, 0.5, 0.2645], ["H", 0.0, 0.8333, 0.2645], ["H", 1.0, 0.3333, 0.2645], ["O", 0.3119, 0.655, 0.9549], ["O", 0.9073, 0.8826, 0.8933], ["Sm", 0.6504, 0.0136, 0.8144], ["Sc", 0.8386, 0.3249, 0.6824], ["O", 0.1077, 0.305, 0.8474], ["O", 0.4557, 0.9221, 0.7103], ["Sm", 0.5074, 0.7734, 0.7369], ["Sm", 0.8386, 0.076, 0.7482], ["Sc", 0.2002, 0.4289, 0.8816], ["Sc", 0.8556, 0.0009, 0.6792], ["Sc", 0.3432, 0.9959, 0.9383], ["O", 0.5515, 0.0371, 0.8569], ["Sm", 0.5293, 0.0833, 0.7483], ["O", 0.6876, 0.3303, 0.6579], ["O", 0.6108, 0.4903, 0.7065], ["O", 0.5321, 0.222, 0.8991], ["O", 0.8458, 0.6918, 0.9575], ["O", 0.2309, 0.0339, 0.9031], ["O", 0.0556, 0.478, 0.9027], ["O", 0.6018, 0.5719, 0.8517], ["O", 0.4827, 0.7855, 0.8281], ["Sc", 0.9833, 0.8434, 0.935], ["O", 0.892, 0.9379, 0.7725], ["O", 0.7644, 0.2114, 0.7209], ["Sc", 0.5236, 0.3302, 0.6763], ["Sc", 0.6362, 0.6432, 0.6784], ["Sc", 0.3901, 0.0657, 0.8734], ["O", 0.6299, 0.8045, 0.959], ["O", 0.0489, 0.5438, 0.8359], ["O", 0.9139, 0.4952, 0.711], ["O", 0.216, 0.7521, 0.7955], ["O", 0.3412, 0.1693, 0.6561], ["O", 0.3463, 0.1508, 0.9613], ["Sc", 0.9526, 0.9054, 0.8114], ["Sm", 0.2535, 0.2412, 0.9336], ["Sc", 0.0588, 0.951, 0.7498], ["O", 0.5106, 0.4823, 0.6538], ["O", 0.165, 0.8289, 0.6557], ["O", 0.2503, 0.9056, 0.847], ["Sm", 0.4615, 0.3915, 0.7421], ["Sm", 0.5025, 0.6007, 0.81], ["Sc", 0.5262, 0.8614, 0.6742], ["O", 0.3019, 0.9502, 0.7559], ["O", 0.5913, 0.3034, 0.7584], ["O", 0.4902, 0.0037, 0.6551], ["O", 0.4259, 0.9237, 0.9067], ["O", 0.0233, 0.0264, 0.6573], ["O", 0.2573, 0.6451, 0.7305], ["Sm", 0.8225, 0.3935, 0.7524], ["Sm", 0.6432, 0.9807, 0.9348], ["O", 0.3506, 0.7046, 0.654], ["O", 0.4694, 0.5914, 0.7622], ["Sm", 0.2206, 0.2368, 0.8162], ["O", 0.7974, 0.2069, 0.7818], ["O", 0.2807, 0.514, 0.81], ["O", 0.3792, 0.4265, 0.8994], ["O", 0.3861, 0.1987, 0.7103], ["Sm", 0.2159, 0.4688, 0.7615], ["Sm", 0.9467, 0.5602, 0.8739], ["O", 0.1604, 0.0388, 0.791], ["Sc", 0.2622, 0.6653, 0.8288], ["O", 0.0057, 0.0672, 0.7172], ["O", 0.034, 0.0162, 0.9574], ["O", 0.4165, 0.2399, 0.8472], ["Sm", 0.5829, 0.3124, 0.8079], ["Sm", 0.9729, 0.3373, 0.8117], ["Sc", 0.7349, 0.7655, 0.8678], ["O", 0.1876, 0.3521, 0.658], ["O", 0.0846, 0.2621, 0.783], ["O", 0.1529, 0.3258, 0.9608], ["O", 0.0138, 0.4992, 0.6588], ["Sm", 0.9407, 0.1076, 0.8705], ["Sm", 0.2531, 0.5381, 0.6859], ["Sm", 0.9874, 0.6738, 0.6814], ["O", 0.7113, 0.9108, 0.7112], ["O", 0.8027, 0.1432, 0.9627], ["O", 0.7978, 0.4672, 0.7989], ["Sc", 0.0842, 0.8957, 0.8713], ["O", 0.1673, 0.8292, 0.9575], ["O", 0.6862, 0.8419, 0.6547], ["O", 0.6035, 0.7939, 0.8959], ["O", 0.0889, 0.2416, 0.9044], ["O", 0.9414, 0.7417, 0.8398], ["O", 0.7961, 0.1457, 0.9035], ["O", 0.2594, 0.3796, 0.7205], ["O", 0.8194, 0.1897, 0.8437], ["Sc", 0.1367, 0.6461, 0.9349], ["O", 0.0371, 0.5074, 0.7726], ["O", 0.4313, 0.3736, 0.7943], ["O", 0.8203, 0.677, 0.6578], ["O", 0.6134, 0.9472, 0.767], ["O", 0.7834, 0.9035, 0.8356], ["Sc", 0.2882, 0.958, 0.801], ["O", 0.9983, 0.4948, 0.9596], ["Sm", 0.4743, 0.6215, 0.9335], ["Sc", 0.6985, 0.2107, 0.8767], ["Sc", 0.5299, 0.3856, 0.8769], ["O", 0.497, 0.0867, 0.7996], ["O", 0.481, 0.6661, 0.6954], ["Sc", 0.9816, 0.6332, 0.8039], ["Sm", 0.1884, 0.199, 0.6876], ["O", 0.0016, 0.7689, 0.7727], ["O", 0.048, 0.7343, 0.9037], ["O", 0.1046, 0.8372, 0.7156], ["O", 0.844, 0.162, 0.6595], ["O", 0.4977, 0.0034, 0.9623], ["O", 0.3008, 0.6404, 0.8729], ["Sc", 0.469, 0.8305, 0.8736], ["Sc", 0.1637, 0.7444, 0.7497], ["O", 0.0707, 0.0403, 0.8443], ["Sm", 0.3179, 0.9806, 0.6854], ["Sm", 0.971, 0.2982, 0.9364], ["O", 0.7313, 0.4061, 0.8667], ["O", 0.4632, 0.4602, 0.9594]]}, "structure_after_r2scan": {"lattice_angstrom": [[9.567, 5.524, 0.0], [-9.567, 5.524, 0.0], [0.0, 0.0, 45.556]], "sites_fractional": [["Ga", 0.0051, 0.5011, 0.6155], ["Ga", 0.1667, 0.831, 0.6152], ["Ga", 0.0082, 0.0035, 0.6163], ["Ga", 0.1692, 0.3376, 0.6167], ["Ga", 0.3375, 0.6739, 0.6144], ["Ga", 0.336, 0.1667, 0.615], ["Ga", 0.4988, 0.4959, 0.6138], ["Ga", 0.6714, 0.8354, 0.6132], ["Ga", 0.5007, 0.004, 0.6147], ["Ga", 0.6754, 0.3355, 0.6155], ["Ga", 0.8312, 0.6701, 0.6154], ["Ga", 0.8381, 0.1659, 0.6168], ["N", 0.1682, 0.6669, 0.6007], ["N", 0.3319, 0.9991, 0.6011], ["N", 0.1719, 0.1723, 0.6019], ["N", 0.3353, 0.5033, 0.6018], ["N", 0.5059, 0.8392, 0.6007], ["N", 0.5059, 0.3317, 0.6014], ["N", 0.6645, 0.6652, 0.6007], ["N", 0.8401, 0.0025, 0.6017], ["N", 0.6728, 0.1683, 0.602], ["N", 0.8378, 0.5048, 0.6021], ["N", 0.0006, 0.8344, 0.6018], ["N", 0.0012, 0.3325, 0.6019], ["Ga", 0.1665, 0.6666, 0.5585], ["Ga", 0.3328, 0.9997, 0.5587], ["Ga", 0.1672, 0.1676, 0.5592], ["Ga", 0.333, 0.5002, 0.559], ["Ga", 0.5006, 0.8342, 0.5584], ["Ga", 0.5009, 0.3326, 0.5587], ["Ga", 0.6665, 0.6663, 0.5583], ["Ga", 0.835, 0.0013, 0.5589], ["Ga", 0.6679, 0.1669, 0.5591], ["Ga", 0.8341, 0.5009, 0.5592], ["Ga", 0.0001, 0.8337, 0.5591], ["Ga", 0.0001, 0.333, 0.5592], ["N", 0.0, 0.5, 0.5448], ["N", 0.1667, 0.8333, 0.5448], ["N", 0.0, 0.0, 0.5448], ["N", 0.1667, 0.3333, 0.5448], ["N", 0.3333, 0.6667, 0.5448], ["N", 0.3333, 0.1667, 0.5448], ["N", 0.5, 0.5, 0.5448], ["N", 0.6667, 0.8333, 0.5448], ["N", 0.5, 0.0, 0.5448], ["N", 0.6667, 0.3333, 0.5448], ["N", 0.8333, 0.6667, 0.5448], ["N", 0.8333, 0.1667, 0.5448], ["Ga", 0.0, 0.5, 0.5019], ["Ga", 0.1667, 0.8333, 0.5019], ["Ga", 0.0, 0.0, 0.5019], ["Ga", 0.1667, 0.3333, 0.5019], ["Ga", 0.3333, 0.6667, 0.5019], ["Ga", 0.3333, 0.1667, 0.5019], ["Ga", 0.5, 0.5, 0.5019], ["Ga", 0.6667, 0.8333, 0.5019], ["Ga", 0.5, 0.0, 0.5019], ["Ga", 0.6667, 0.3333, 0.5019], ["Ga", 0.8333, 0.6667, 0.5019], ["Ga", 0.8333, 0.1667, 0.5019], ["N", 0.1667, 0.6667, 0.4878], ["N", 0.3333, 1.0, 0.4878], ["N", 0.1667, 0.1667, 0.4878], ["N", 0.3333, 0.5, 0.4878], ["N", 0.5, 0.8333, 0.4878], ["N", 0.5, 0.3333, 0.4878], ["N", 0.6667, 0.6667, 0.4878], ["N", 0.8333, 1.0, 0.4878], ["N", 0.6667, 0.1667, 0.4878], ["N", 0.8333, 0.5, 0.4878], ["N", 0.0, 0.8333, 0.4878], ["N", 1.0, 0.3333, 0.4878], ["Ga", 0.1667, 0.6667, 0.4449], ["Ga", 0.3333, 1.0, 0.4449], ["Ga", 0.1667, 0.1667, 0.4449], ["Ga", 0.3333, 0.5, 0.4449], ["Ga", 0.5, 0.8333, 0.4449], ["Ga", 0.5, 0.3333, 0.4449], ["Ga", 0.6667, 0.6667, 0.4449], ["Ga", 0.8333, 1.0, 0.4449], ["Ga", 0.6667, 0.1667, 0.4449], ["Ga", 0.8333, 0.5, 0.4449], ["Ga", 0.0, 0.8333, 0.4449], ["Ga", 1.0, 0.3333, 0.4449], ["N", 0.0, 0.5, 0.4308], ["N", 0.1667, 0.8333, 0.4308], ["N", 0.0, 0.0, 0.4308], ["N", 0.1667, 0.3333, 0.4308], ["N", 0.3333, 0.6667, 0.4308], ["N", 0.3333, 0.1667, 0.4308], ["N", 0.5, 0.5, 0.4308], ["N", 0.6667, 0.8333, 0.4308], ["N", 0.5, 0.0, 0.4308], ["N", 0.6667, 0.3333, 0.4308], ["N", 0.8333, 0.6667, 0.4308], ["N", 0.8333, 0.1667, 0.4308], ["Ga", 0.0, 0.5, 0.3879], ["Ga", 0.1667, 0.8333, 0.3879], ["Ga", 0.0, 0.0, 0.3879], ["Ga", 0.1667, 0.3333, 0.3879], ["Ga", 0.3333, 0.6667, 0.3879], ["Ga", 0.3333, 0.1667, 0.3879], ["Ga", 0.5, 0.5, 0.3879], ["Ga", 0.6667, 0.8333, 0.3879], ["Ga", 0.5, 0.0, 0.3879], ["Ga", 0.6667, 0.3333, 0.3879], ["Ga", 0.8333, 0.6667, 0.3879], ["Ga", 0.8333, 0.1667, 0.3879], ["N", 0.1667, 0.6667, 0.3738], ["N", 0.3333, 1.0, 0.3738], ["N", 0.1667, 0.1667, 0.3738], ["N", 0.3333, 0.5, 0.3738], ["N", 0.5, 0.8333, 0.3738], ["N", 0.5, 0.3333, 0.3738], ["N", 0.6667, 0.6667, 0.3738], ["N", 0.8333, 1.0, 0.3738], ["N", 0.6667, 0.1667, 0.3738], ["N", 0.8333, 0.5, 0.3738], ["N", 0.0, 0.8333, 0.3738], ["N", 1.0, 0.3333, 0.3738], ["H", 0.3333, 1.0, 0.3514], ["H", 0.1667, 0.1667, 0.3514], ["H", 0.3333, 0.5, 0.3514], ["H", 0.5, 0.8333, 0.3514], ["H", 0.6667, 0.6667, 0.3514], ["H", 0.6667, 0.1667, 0.3514], ["H", 0.8333, 0.5, 0.3514], ["H", 0.0, 0.8333, 0.3514], ["H", 1.0, 0.3333, 0.3514], ["Ga", 0.9981, 0.501, 0.0006], ["Ga", 0.1628, 0.8328, 0.9997], ["Ga", 0.0027, 0.0038, 0.9979], ["Ga", 0.1659, 0.3353, 0.0013], ["Ga", 0.3289, 0.6664, 0.9976], ["Ga", 0.3317, 0.1625, 0.0019], ["Ga", 0.4948, 0.4944, 0.9987], ["Ga", 0.6618, 0.8262, 0.9996], ["Ga", 0.4952, 0.9978, 0.0026], ["Ga", 0.6645, 0.3322, 0.0079], ["Ga", 0.8307, 0.6698, 0.9975], ["Ga", 0.8272, 0.1593, 0.0032], ["N", 0.1651, 0.6672, 0.0137], ["N", 0.3278, 0.9951, 0.0156], ["N", 0.1669, 0.1683, 0.0146], ["N", 0.3327, 0.5035, 0.0139], ["N", 0.4961, 0.8299, 0.0141], ["N", 0.4975, 0.3316, 0.0151], ["N", 0.6622, 0.6602, 0.0136], ["N", 0.8314, 0.9929, 0.0141], ["N", 0.6623, 0.165, 0.0163], ["N", 0.8312, 0.5023, 0.0137], ["N", 0.9982, 0.8342, 0.0135], ["N", 0.995, 0.3321, 0.0145], ["Ga", 0.168, 0.6678, 0.0565], ["Ga", 0.3318, 0.9987, 0.0576], ["Ga", 0.1657, 0.1663, 0.0569], ["Ga", 0.3337, 0.5015, 0.0564], ["Ga", 0.4992, 0.8315, 0.0567], ["Ga", 0.4979, 0.3337, 0.058], ["Ga", 0.6663, 0.6657, 0.0562], ["Ga", 0.8335, 0.9975, 0.0567], ["Ga", 0.666, 0.1651, 0.0587], ["Ga", 0.8352, 0.503, 0.0573], ["Ga", 1.0, 0.834, 0.0561], ["Ga", 0.0, 0.3337, 0.0571], ["N", 0.0, 0.5, 0.0711], ["N", 0.1667, 0.8333, 0.0711], ["N", 0.0, 0.0, 0.0711], ["N", 0.1667, 0.3333, 0.0711], ["N", 0.3333, 0.6667, 0.0711], ["N", 0.3333, 0.1667, 0.0711], ["N", 0.5, 0.5, 0.0711], ["N", 0.6667, 0.8333, 0.0711], ["N", 0.5, 0.0, 0.0711], ["N", 0.6667, 0.3333, 0.0711], ["N", 0.8333, 0.6667, 0.0711], ["N", 0.8333, 0.1667, 0.0711], ["Ga", 0.0, 0.5, 0.114], ["Ga", 0.1667, 0.8333, 0.114], ["Ga", 0.0, 0.0, 0.114], ["Ga", 0.1667, 0.3333, 0.114], ["Ga", 0.3333, 0.6667, 0.114], ["Ga", 0.3333, 0.1667, 0.114], ["Ga", 0.5, 0.5, 0.114], ["Ga", 0.6667, 0.8333, 0.114], ["Ga", 0.5, 0.0, 0.114], ["Ga", 0.6667, 0.3333, 0.114], ["Ga", 0.8333, 0.6667, 0.114], ["Ga", 0.8333, 0.1667, 0.114], ["N", 0.1667, 0.6667, 0.1281], ["N", 0.3333, 1.0, 0.1281], ["N", 0.1667, 0.1667, 0.1281], ["N", 0.3333, 0.5, 0.1281], ["N", 0.5, 0.8333, 0.1281], ["N", 0.5, 0.3333, 0.1281], ["N", 0.6667, 0.6667, 0.1281], ["N", 0.8333, 1.0, 0.1281], ["N", 0.6667, 0.1667, 0.1281], ["N", 0.8333, 0.5, 0.1281], ["N", 0.0, 0.8333, 0.1281], ["N", 1.0, 0.3333, 0.1281], ["Ga", 0.1667, 0.6667, 0.171], ["Ga", 0.3333, 1.0, 0.171], ["Ga", 0.1667, 0.1667, 0.171], ["Ga", 0.3333, 0.5, 0.171], ["Ga", 0.5, 0.8333, 0.171], ["Ga", 0.5, 0.3333, 0.171], ["Ga", 0.6667, 0.6667, 0.171], ["Ga", 0.8333, 1.0, 0.171], ["Ga", 0.6667, 0.1667, 0.171], ["Ga", 0.8333, 0.5, 0.171], ["Ga", 0.0, 0.8333, 0.171], ["Ga", 1.0, 0.3333, 0.171], ["N", 0.0, 0.5, 0.1851], ["N", 0.1667, 0.8333, 0.1851], ["N", 0.0, 0.0, 0.1851], ["N", 0.1667, 0.3333, 0.1851], ["N", 0.3333, 0.6667, 0.1851], ["N", 0.3333, 0.1667, 0.1851], ["N", 0.5, 0.5, 0.1851], ["N", 0.6667, 0.8333, 0.1851], ["N", 0.5, 0.0, 0.1851], ["N", 0.6667, 0.3333, 0.1851], ["N", 0.8333, 0.6667, 0.1851], ["N", 0.8333, 0.1667, 0.1851], ["Ga", 0.0, 0.5, 0.228], ["Ga", 0.1667, 0.8333, 0.228], ["Ga", 0.0, 0.0, 0.228], ["Ga", 0.1667, 0.3333, 0.228], ["Ga", 0.3333, 0.6667, 0.228], ["Ga", 0.3333, 0.1667, 0.228], ["Ga", 0.5, 0.5, 0.228], ["Ga", 0.6667, 0.8333, 0.228], ["Ga", 0.5, 0.0, 0.228], ["Ga", 0.6667, 0.3333, 0.228], ["Ga", 0.8333, 0.6667, 0.228], ["Ga", 0.8333, 0.1667, 0.228], ["N", 0.1667, 0.6667, 0.2421], ["N", 0.3333, 1.0, 0.2421], ["N", 0.1667, 0.1667, 0.2421], ["N", 0.3333, 0.5, 0.2421], ["N", 0.5, 0.8333, 0.2421], ["N", 0.5, 0.3333, 0.2421], ["N", 0.6667, 0.6667, 0.2421], ["N", 0.8333, 1.0, 0.2421], ["N", 0.6667, 0.1667, 0.2421], ["N", 0.8333, 0.5, 0.2421], ["N", 0.0, 0.8333, 0.2421], ["N", 1.0, 0.3333, 0.2421], ["H", 0.3333, 1.0, 0.2645], ["H", 0.1667, 0.1667, 0.2645], ["H", 0.3333, 0.5, 0.2645], ["H", 0.5, 0.8333, 0.2645], ["H", 0.6667, 0.6667, 0.2645], ["H", 0.6667, 0.1667, 0.2645], ["H", 0.8333, 0.5, 0.2645], ["H", 0.0, 0.8333, 0.2645], ["H", 1.0, 0.3333, 0.2645], ["O", 0.3085, 0.6603, 0.9559], ["O", 0.8991, 0.8839, 0.8946], ["Sm", 0.6378, 0.0123, 0.8145], ["Sc", 0.842, 0.3185, 0.6806], ["O", 0.091, 0.3062, 0.8483], ["O", 0.4515, 0.9234, 0.7096], ["Sm", 0.5086, 0.7795, 0.7371], ["Sm", 0.8439, 0.0924, 0.7481], ["Sc", 0.1891, 0.4303, 0.8819], ["Sc", 0.8548, 0.9962, 0.6783], ["Sc", 0.3397, 0.9996, 0.9384], ["O", 0.5328, 0.0354, 0.858], ["Sm", 0.5231, 0.0959, 0.7475], ["O", 0.694, 0.3355, 0.6571], ["O", 0.6314, 0.4979, 0.706], ["O", 0.5113, 0.2149, 0.9011], ["O", 0.8438, 0.6926, 0.9581], ["O", 0.2157, 0.0286, 0.9038], ["O", 0.0536, 0.4868, 0.9033], ["O", 0.5965, 0.5682, 0.8547], ["O", 0.4706, 0.7889, 0.8291], ["Sc", 0.9797, 0.8465, 0.9355], ["O", 0.8819, 0.9371, 0.7713], ["O", 0.7471, 0.2199, 0.7186], ["Sc", 0.5298, 0.3296, 0.6763], ["Sc", 0.6283, 0.6405, 0.6776], ["Sc", 0.372, 0.0623, 0.8735], ["O", 0.6288, 0.8001, 0.96], ["O", 0.0476, 0.5557, 0.8379], ["O", 0.9631, 0.4867, 0.7096], ["O", 0.2182, 0.76, 0.7956], ["O", 0.3473, 0.1715, 0.6555], ["O", 0.3453, 0.1507, 0.9626], ["Sc", 0.942, 0.9042, 0.81], ["Sm", 0.2487, 0.2395, 0.9337], ["Sc", 0.0545, 0.9513, 0.7494], ["O", 0.5036, 0.4741, 0.6542], ["O", 0.1537, 0.8189, 0.6553], ["O", 0.2334, 0.9081, 0.8462], ["Sm", 0.4638, 0.4047, 0.742], ["Sm", 0.5066, 0.6103, 0.8121], ["Sc", 0.5251, 0.8629, 0.6742], ["O", 0.2805, 0.9563, 0.7544], ["O", 0.5912, 0.3193, 0.7602], ["O", 0.4902, 0.0044, 0.6546], ["O", 0.4066, 0.9128, 0.9074], ["O", 0.0229, 0.0211, 0.6565], ["O", 0.2605, 0.6605, 0.7321], ["Sm", 0.821, 0.4106, 0.7505], ["Sm", 0.6363, 0.9771, 0.9352], ["O", 0.3479, 0.7076, 0.6537], ["O", 0.4674, 0.596, 0.7636], ["Sm", 0.2127, 0.2423, 0.8171], ["O", 0.7824, 0.222, 0.7802], ["O", 0.2733, 0.5132, 0.8119], ["O", 0.3675, 0.4243, 0.8988], ["O", 0.3956, 0.2056, 0.7103], ["Sm", 0.2115, 0.4754, 0.7621], ["Sm", 0.9263, 0.5562, 0.8752], ["O", 0.149, 0.0457, 0.7904], ["Sc", 0.257, 0.6687, 0.8296], ["O", 0.004, 0.0647, 0.7162], ["O", 0.0307, 0.0201, 0.958], ["O", 0.3974, 0.2362, 0.8489], ["Sm", 0.5837, 0.318, 0.811], ["Sm", 0.9581, 0.3456, 0.8123], ["Sc", 0.7342, 0.7636, 0.8676], ["O", 0.1779, 0.3547, 0.657], ["O", 0.0624, 0.2605, 0.7816], ["O", 0.1553, 0.3355, 0.9616], ["O", 0.0063, 0.4952, 0.6558], ["Sm", 0.9251, 0.1059, 0.8719], ["Sm", 0.2249, 0.5404, 0.6862], ["Sm", 0.9713, 0.6629, 0.681], ["O", 0.7094, 0.9194, 0.7095], ["O", 0.7953, 0.1401, 0.9643], ["O", 0.804, 0.476, 0.8012], ["Sc", 0.0709, 0.896, 0.8715], ["O", 0.1641, 0.8338, 0.9579], ["O", 0.6817, 0.8397, 0.6541], ["O", 0.6049, 0.8028, 0.8949], ["O", 0.0791, 0.2455, 0.905], ["O", 0.9235, 0.7393, 0.8421], ["O", 0.7859, 0.1558, 0.9046], ["O", 0.2524, 0.3837, 0.7201], ["O", 0.8006, 0.1889, 0.8443], ["Sc", 0.1371, 0.6561, 0.9345], ["O", 0.0364, 0.5279, 0.7731], ["O", 0.4295, 0.3807, 0.7958], ["O", 0.808, 0.6753, 0.6558], ["O", 0.6143, 0.9612, 0.7663], ["O", 0.7629, 0.8846, 0.8332], ["Sc", 0.275, 0.9623, 0.8002], ["O", 0.9981, 0.5095, 0.9603], ["Sm", 0.4664, 0.6201, 0.9327], ["Sc", 0.6786, 0.2061, 0.8779], ["Sc", 0.5131, 0.3802, 0.8783], ["O", 0.4815, 0.0868, 0.7993], ["O", 0.4758, 0.6631, 0.6949], ["Sc", 0.9811, 0.644, 0.8062], ["Sm", 0.1911, 0.2049, 0.6867], ["O", 0.9949, 0.779, 0.7764], ["O", 0.0402, 0.7375, 0.9046], ["O", 0.079, 0.8211, 0.7173], ["O", 0.8452, 0.1583, 0.6585], ["O", 0.4895, 0.0027, 0.9631], ["O", 0.2988, 0.6403, 0.8736], ["Sc", 0.462, 0.8309, 0.8744], ["Sc", 0.1545, 0.7425, 0.7508], ["O", 0.0543, 0.0363, 0.8442], ["Sm", 0.3096, 0.9768, 0.6857], ["Sm", 0.9649, 0.3063, 0.9383], ["O", 0.7051, 0.3918, 0.8647], ["O", 0.4647, 0.4594, 0.9594]]}, "definitions": "The barrier for holes is the channel's valence edge less the insulator's, and that for electrons is the insulator's conduction edge less the channel's. By our own rule, the glass's valence edge passes over one filled level for every 20 anions, which in oxides usually puts it 0.2 to 0.7 eV under the highest, and with nitrogen can put it further. Its conduction edge passes over up to as many empty levels that are spread over fewer than ten atoms.", "run_times": ["r²SCAN and HSE06 on the channel's crystal in our DFT code (4 atoms): 11 s on 16 vCPUs (Intel Xeon).", "melt, quench and vibrations of the glass with PET-MAD, 6 runs (100 atoms): 1,790 to 2,285 s each on 4 vCPUs (AMD EPYC).", "r²SCAN relaxation of the glass in our DFT code, 6 runs (100 atoms): 127 to 867 s each on 16 vCPUs (AMD EPYC, Intel Xeon).", "levels of the glass in our DFT code, once with HSE06 and twice with dielectric-dependent PBE0, 6 runs (100 atoms): 235 to 692 s each on 16 vCPUs (AMD EPYC, Intel Xeon).", "melt and quench of the insulator on the channel with PET-MAD, 10 runs (282 atoms): 685 to 1,820 s each on 16 vCPUs (AMD EPYC, Intel Xeon).", "r²SCAN relaxation of the stack in our DFT code, 10 runs (372 atoms): 380 to 919 s each on 16 vCPUs (AMD EPYC, Intel Xeon)."]}